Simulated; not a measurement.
{"formula": "Ta2Pd6Pt", "space_group": "C2/m", "property": "Bader charges", "method": {"name": "r²SCAN, with Bader's analysis of the density", "program": "our DFT code", "known_error": "In our tests on over 100 crystals, our DFT code's and VASP's mean charges of an element differed by 0.01 e in the median, and by about 0.3 e at most, in perchlorates, where our DFT code's match a calculation with all the electrons."}, "notes": ["Sites are numbered by element in the order of the structure's list, and are given only where an element's atoms differ by 0.05 e or more.", "A Bader charge is not an oxidation state: in a salt it's usually smaller, and in an alloy it also counts how the atoms share the space.", "Our own script averages the atoms' charges, and gives any maximum of the density on a bond between two like atoms of a non-metal or metalloid to those atoms.", "Electrons between the atoms, as in an electride, count as an atom's unless the density has a maximum there.", "The values leave out spin–orbit coupling."], "structure": {"cell": {"a": 11.931, "b": 3.869, "c": 6.319, "beta": 108.59}, "sites": [["Ta", "4i", 0.4399, 0, 0.6774], ["Pd", "4i", 0.104, 0, 0.663], ["Pd", "4i", 0.2205, 0, 0.3375], ["Pd", "4i", 0.3353, 0, 0.9988], ["Pt", "2a", 0, 0, 0]], "relaxed_in": "r²SCAN", "starting_structure": "a calculated one from the Alexandria database"}, "values": {"mean_charges_e": {"Ta": 1.58, "Pd": -0.39, "Pt": -0.82}, "charges_of_unlike_sites_e": {"Pd1": -0.51, "Pd2": -0.41, "Pd3": -0.26}, "mean_basin_volumes_Å3": {"Ta": 12.9, "Pd": 15.8, "Pt": 17.6}}, "ground_state": {"method": "r²SCAN", "program": "our DFT code", "energy_above_hull_meV_per_atom": 64, "magnetic_order": "none"}, "run_times": {"this_property": ["Our DFT code, r²SCAN single point with Bader charges (9 atoms, 720 k-points): 25 s on 16 vCPUs (Intel Xeon)."]}}